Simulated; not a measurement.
{"formula": "CaMgSn", "space_group": "P2_1/m", "property": "Mössbauer parameters", "of": {"nucleus": "119Sn"}, "method": {"name": "r²SCAN", "program": "dft", "known_error": "In our tests its isomer shifts missed 27 measured ones by 0.12 mm/s on average, and its splittings were typically a quarter off, and too large for tin(II)."}, "notes": ["The parameters are for atoms at rest. Velocities are for the γ ray of 23.87 keV. The splitting has the sign of eQVzz, for the excited level's tabulated quadrupole moment Q of −132 mb (Stone, IAEA, INDC(NDS)-0833, 2021). A site's number counts its element's sites in the structure's order.", "The isomer shift is against CaSnO₃ or SnO₂, from the density at the nucleus by a straight line that is fitted to the measured shifts of 27 sites. How well it ranks similar crystals hasn't been tested.", "Spin–orbit coupling is left out, which can move the gradients at and beside Sn. In our tests it moved some heavy elements' by next to nothing, and Bi's in Bi₂Se₃ by over half.", "The remaining notes are on the crystal's structure and ground state.", "The ground state's two gaps alone don't show whether spin–orbit coupling has inverted the bands.", "With spin–orbit coupling a gap in r²SCAN is usually too narrow, unless the bands are inverted, so it needn't be nearer the real one than the gap without."], "caution": "The crystal's structure or ground state is in some doubt; see the notes after the results.", "values": {"sites": {"Sn1": {"isomer_shift_mm_per_s": 1.79, "quadrupole_splitting_mm_per_s": 0.61, "Vzz_1e21_V_per_m2": -7.11, "asymmetry": 0.51, "Vzz_axis": "towards a neighbouring Ca"}, "Sn2": {"isomer_shift_mm_per_s": 1.79, "quadrupole_splitting_mm_per_s": 0.93, "Vzz_1e21_V_per_m2": -11.1, "asymmetry": 0.24, "Vzz_axis": "along b"}, "Sn3": {"isomer_shift_mm_per_s": 1.77, "quadrupole_splitting_mm_per_s": -0.67, "Vzz_1e21_V_per_m2": 8.07, "asymmetry": 0.04, "Vzz_axis": "towards a neighbouring Mg"}}, "mean_isomer_shift_mm_per_s": 1.78}, "structure": {"cell": {"a": 7.737, "b": 4.695, "c": 13.335, "beta": 90.11}, "sites": [["Ca", "2e", 0.0104, 0.25, 0.2966], ["Ca", "2e", 0.5219, 0.25, 0.3769], ["Ca", "2e", 0.655, 0.25, 0.0856], ["Mg", "2e", 0.0102, 0.25, 0.9072], ["Mg", "2e", 0.1485, 0.25, 0.5405], ["Mg", "2e", 0.6479, 0.25, 0.7919], ["Sn", "2e", 0.2336, 0.25, 0.0886], ["Sn", "2e", 0.2743, 0.25, 0.7498], ["Sn", "2e", 0.7659, 0.25, 0.5791]], "relaxed_in": "r²SCAN", "starting_structure": "a calculated one from the Alexandria database"}, "ground_state": {"method": "r²SCAN", "program": "dft", "energy_above_hull_meV_per_atom": 0, "magnetic_order": "none"}, "notes_on_the_results": {"notes": ["By Löwdin's projections, Sn1's valence shell holds 1.59 s and 4.18 p electrons, of which the p orbital along the axis of Vzz holds 1.41 electrons, and the two across it 1.38 each on average; Sn2's valence shell holds 1.51 s and 3.96 p electrons, of which the p orbital along the axis of Vzz holds 1.37 electrons, and the two across it 1.30 each on average; Sn3's valence shell holds 1.55 s and 4.10 p electrons, of which the p orbital along the axis of Vzz holds 1.34 electrons, and the two across it 1.38 each on average. These counts move charge from anions to cations, so they compare only between sites with like neighbours, and to about 0.03 electron. In our tests an imbalance of under 0.2 electron followed the gradient poorly. In a few test crystals an s electron was worth about +3.6 mm/s of shift, and a p electron −0.4.", "The remaining notes are on the crystal's structure and ground state.", "In r²SCAN, a gap as narrow as this crystal's is often half the real one, or less."]}, "run_times": {"this_property": ["r²SCAN single point with electric field gradients (18 atoms, 80 k-points): 12 s on 16 vCPUs (AMD EPYC).", "r²SCAN single point (18 atoms, 80 k-points): 14 s on 16 vCPUs (AMD EPYC).", "Together these used 6.9 vCPU-minutes."]}}